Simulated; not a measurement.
{"formula": "SrSnF6", "space_group": "R-3", "property": "lattice thermal conductivity", "of": {"temperature_K": 300}, "method": {"name": "the phonons' Boltzmann equation with three-phonon, four-phonon and isotope scattering, and wave-like tunnelling between branches, on forces from r²SCAN", "program": "The DFT code, phono3py 4.13 and FourPhonon 1.3, with our own scripts for the force constants", "known_error": "In our tests near 300 K, some in PBEsol, crystals that were too anharmonic for this method or had imaginary modes came out at 0.3 to 4 times the measured value."}, "notes": ["The crystal is taken as perfectly ordered, and any mixing of its elements on one kind of site, as in a solid solution, would usually lower the conductivity, and greatly if their masses differ widely.", "Wavevectors q are in the reciprocal axes of the conventional cell.", "The values leave out spin–orbit coupling.", "The remaining notes are on the crystal's structure and ground state.", "The gap of a halide in r²SCAN is typically 25 to 35% too narrow, by our tests."], "caution": "Some of these results are doubtful; see the notes after them.", "values": {"conductivity_W_per_m_K": null}, "structure": {"cell": {"a": 6.03, "c": 15.206}, "sites": [["Sr", "3a", 0, 0, 0], ["Sn", "3b", 0, 0, 0.5], ["F", "18f", 0.0353, 0.4504, 0.2416]], "relaxed_in": "r²SCAN", "starting_structure": "a guess, made by putting other elements into another crystal's structure, and relaxing or resizing it with learned potentials"}, "ground_state": {"method": "r²SCAN", "program": "dft", "energy_above_hull_meV_per_atom": 16, "magnetic_order": "none"}, "notes_on_the_results": {"notes": ["The conductivity isn't settled, since at 300 K the calculated widths of its phonons are on average 28.6% of their frequencies, counting none as over 100%, and we trust this perturbation theory only up to 8%. Without four-phonon scattering, whose calculated rates are unsure once they are so high, the mean width would be 7.5%. The fitted force constants give no imaginary phonon.", "The solution itself came to 0.62 W/(m K), as a mean over directions. That and the figures below may be far off, and count as no values. In our tests, crystals that were too anharmonic mostly came out at 0.4 to 0.9 times their measured conductivities, but CuI at 4 times. The force constants were fitted to the forces in 170 randomly displaced supercells, with Born charges found by perturbation theory with r²SCAN.", "By direction, the solution came to 0.62 W/(m K) in the plane of a and b, and 0.62 along c.", "The heat capacity is 1.78 MJ/(m³ K). In displacements as large as classical thermal motion's, the cubic forces are 20% of the harmonic ones. The strongest bonds set that figure, which says little of a loosely held atom. Over all the modes, most of which carry little heat, the phonons' widths are on average 28.6% of their frequencies, and would be 7.5% without four-phonon scattering. Four-phonon collisions make 55% of the scattering of those that carry the heat.", "Half of the heat is carried by phonons below 176 cm⁻¹, and nine tenths below 282, in a spectrum that reaches 620 and whose widest gap runs from 290 to 480. Half is carried by free paths of over 0.40 nm, in modes that hold 14% of the heat capacity. Half is carried by phonons that are faster than 1.3 km/s, and half by those that live longer than 0.35 ps. These medians follow whichever modes still carry the heat, so more scattering can raise them.", "By frequency, in steps of 100 cm⁻¹ from zero, the shares of the heat are 30, 24, 37, 0, 2 and 6%, with 1% above 600. By branch, counted from the lowest at each wavevector, the first 6 carry 8, 7, 2, 3, 6 and 3%, and the other 18 together 70%.", "These are the 8 modes with the largest shares of the heat on this mesh of 1,815 wavevectors, each with its number of equivalent wavevectors, its frequency, speed and lifetime, and their joint share: branch 2 at q = (0, 4/11, 2/5), ×6, 31 cm⁻¹, 2.2 km/s, 1.6 ps, 0.6%; branch 1 at q = (1/11, 0, 0), ×6, 8 cm⁻¹, 1.7 km/s, 1.4 ps, 0.5%; branch 3 at q = (1/11, 0, 0), ×6, 14 cm⁻¹, 2.3 km/s, 0.48 ps, 0.3%; branch 2 at q = (1/11, 0, 0), ×6, 10 cm⁻¹, 2.2 km/s, 0.50 ps, 0.3%; branch 1 at q = (1/11, 0, 1/5), ×6, 9 cm⁻¹, 1.7 km/s, 0.97 ps, 0.3%; branch 1 at q = (0, 1/11, 1/5), ×6, 8 cm⁻¹, 1.1 km/s, 1.8 ps, 0.2%; branch 2 at q = (0, 1/11, 1/5), ×6, 9 cm⁻¹, 1.5 km/s, 0.89 ps, 0.2%; branch 2 at q = (0, 2/11, 1/5), ×6, 16 cm⁻¹, 1.9 km/s, 0.75 ps, 0.2%. The modes nearest Γ also stand for the longer waves that the mesh misses, so their shares, and those of the lowest frequencies, depend on the mesh. The four-phonon rates are sampled at random, so the lifetime and share of a mode that is scattered mostly that way can be far off.", "It would be 73% higher without four-phonon scattering, the same with one isotope of each element, and the same by relaxation times, which treat every collision as resisting the flow. Tunnelling between modes gives 79% of it, or 0.49 W/(m K), which is left out of the shares of the heat above. In grains of 100 nm, whose walls scatter every phonon, it is 0.62 W/(m K), or 100% as much. That includes 0.49 W/(m K) of tunnelling, which was calculated again with the walls' scattering added to the modes' widths. Of the heat in those grains, tunnelling aside, half is carried below 176 cm⁻¹ and nine tenths below 282, and the lowest three branches carry 18%. Tunnelling isn't calculated again for the mean values without four-phonon scattering and with one isotope of each element, but is held at 0.49 W/(m K).", "By the fitted force constants, the lowest optical mode at Γ is 45 cm⁻¹, with 100% of its kinetic energy on F; and the lowest mode of the waves that double the cell, at q = (0, 1/2, 1), is 27 cm⁻¹, moving the atoms mostly perpendicular to c, with 40% of its kinetic energy on Sn, 33% on F and 27% on Sr. Under 40 cm⁻¹ the fit can be off by tens of cm⁻¹, and can hide a weak instability. A mode can be low because its atoms are heavy, so these shares needn't show which atom is held most loosely.", "At 300 K its phonons are strongly damped. Heat then also shifts their frequencies, which is left out, and can change the value by a third or more.", "A separate calculation of its harmonic spectrum, by frozen waves, found no imaginary mode at its own wavevectors.", "The remaining notes are on the crystal's structure and ground state.", "The crystal lies 16 meV per atom above another structure of this formula, one from our own calculations in space group P4_2/m."]}, "run_times": {"this_property": ["Drawing of randomly displaced supercells: 1 s on 4 vCPUs (AMD EPYC).", "r²SCAN single point, 172 runs: from 5 s (24 atoms, 4 k-points) to 35 s (40 atoms, 2×2×2 k-mesh) on 4 vCPUs, summing to 39 min.", "r²SCAN single point, 2 runs (40 atoms, 12 k-points): 8 s each on 16 vCPUs (AMD EPYC).", "r²SCAN DFPT permittivity and Born charges with their ground state (8 atoms, 4×4×4 k-mesh, further k-points of its own for the field's response): 5 s on 16 vCPUs (AMD EPYC).", "phono3py and FourPhonon, phonon Boltzmann transport with three-phonon scattering and randomly sampled four-phonon processes, after a fit of force constants to given forces (8 atoms, 1,815 three-phonon q-points): 5.2 min on 16 vCPUs (AMD EPYC).", "Together these used 4.1 vCPU-hours."]}}